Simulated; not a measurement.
{"formula": "K2PuBr2Cl4", "space_group": "C2/m", "property": "relaxed structure and formation energy", "method": {"name": "r²SCAN+rVV10", "program": "dft", "known_error": "On compounds of Pa to Cm in our tests, with or without rVV10, it missed over 50 measured formation enthalpies by 0.07 to 0.08 eV per atom and 147 volumes by 2.2% on average."}, "notes": ["A learned potential took the relaxation's first steps, and DFT finished it. No distortion of lower symmetry was looked for, except any that an order of spins or orbitals brings, so the crystal may be unstable against one.", "The values with spin–orbit coupling rest on a further run, with no atom moved and the spins started along c. All the others leave it out. With Pa to Cm we haven't tested the coupling's effect on the formation energy against measurement, and it can differ much between functionals and between programs.", "The hull is built from a list of measured and predicted phases of these elements, in the same method. Most of those were relaxed by a learned potential and then loosely by DFT, which in a few left the potential's cell as it was.", "In our tests the cohesive energies of Th to Cm missed by up to 1 eV per atom.", "The density takes Pu's mass number as 244.", "The formation energy is relative to bcc K, distorted δ-Pu (not its usual form, antiferromagnetic in r²SCAN+rVV10, unlike the real metal), solid Br₂ and Cl₂ molecules.", "Our list of phases has no other structure of this formula, so none was compared.", "A partly filled 5f shell has several states in r²SCAN, and a calculation can end in one that is up to 0.1 eV per atom above the lowest, with another gap and another ranking of the magnetic orders.", "The moments on plutonium are the spins alone, without the orbital moment, which opposes the spin and is usually as large or larger. The real moments on plutonium, and their order, may be quite different, or they may vanish.", "Plutonium has no stable isotope, so this crystal is radioactive.", "r²SCAN+rVV10 can choose the wrong magnetic order, or give one to a crystal that really has none."], "caution": "Some of these results are doubtful; see the notes after them.", "structure": {"cell": {"a": 13.176, "b": 7.104, "c": 7.408, "beta": 126.77}, "sites": [["K", "4i", 0.2366, 0, 0.7691], ["Pu", "2a", 0, 0, 0], ["Br", "4i", 0.2559, 0, 0.3452], ["Cl", "8j", 0.0474, 0.2494, 0.8039]], "relaxed_in": "r²SCAN+rVV10", "before_relaxation": {"source": "a calculated one, made by putting other elements into a structure from the Materials Project or the Crystallography Open Database and relaxing it with the learned potential PET-OMat", "space_group": "C2/m", "cell": {"a": 13.374, "b": 7.598, "c": 7.718, "beta": 125.09}, "sites": [["K", "4i", 0.2461, 0, 0.7868], ["Pu", "2a", 0, 0, 0], ["Br", "4i", 0.2402, 0, 0.3484], ["Cl", "8j", 0.0567, 0.2389, 0.829]]}}, "values": {"formation_energy_eV_per_atom": -2.105, "energy_above_hull_meV_per_atom": 9, "cohesive_energy_eV_per_atom": 3.63, "band_gap_eV": 1.05, "gap_is_direct": false, "least_direct_gap_eV": 1.15, "density_g_per_cm3": 3.73, "volume_Å3_per_atom": 30.86, "magnetic_order": "ferromagnetic", "kind_of_order_is_decided_in_this_method": false, "net_moment_μB_per_formula_unit": 4.0, "formation_energy_with_spin_orbit_eV_per_atom": -2.118, "band_gap_with_spin_orbit_eV": 1.0, "dimensions_of_bonding": 3, "is_polar": false, "nearest_neighbours_Å": {"Pu–Cl": 2.59, "Pu–Br": 2.75, "K–Cl": 3.19}, "neighbours": {"K": "4 Cl (2 at 3.19 and 2 at 3.24 Å) and 3 Br (1 at 3.30 and 2 at 3.67 Å) [1 more Br at 4.12 Å]", "Pu": "4 Cl at 2.59 Å and 2 Br at 2.75 Å [PuCl₄Br₂ octahedron, angles 86 to 94°]", "Br": "1 Pu at 2.75 Å and 3 K (1 at 3.30 and 2 at 3.67 Å)", "Cl": "1 Pu at 2.59 Å and 2 K at 3.19 and 3.24 Å"}, "lowest_mixture_of_other_formulas": [{"formula": "K2PuCl6", "space_group": "P2_1/c", "share_of_atoms": 0.667, "formation_energy_eV_per_atom": -2.264, "structure_is_from": "Alexandria"}, {"formula": "K2PuBr6", "space_group": "P2_1/c", "share_of_atoms": 0.333, "formation_energy_eV_per_atom": -1.814, "structure_is_from": "Alexandria"}], "energy_above_that_mixture_meV_per_atom": 9}, "notes_on_the_results": {"notes": ["The magnetic order is undecided, since the lowest states are too close to rank with confidence. The spins lie 7.1 Å or more apart and hardly couple, so they would be paramagnetic at all but the lowest temperatures.", "The band gap is indirect, from Γ to the zone-boundary point k = (1, 0, −0.5). Both edges of the gap belong to the majority spin. The least direct gap within one spin lies at Γ. r²SCAN puts the filled 5f levels of plutonium too high and the empty ones too low, so the real gap may be much wider than r²SCAN's, as it was by 1.5 to 2 eV in our tests of three dioxides. Here k is in the reciprocal axes of the conventional cell."]}, "run_times": {"relaxation_and_ground_state": ["The learned potential PET-OMat, first guess at the structure, which DFT may not use (9 atoms): 8 s on 4 vCPUs (Intel Xeon).", "r²SCAN+rVV10 single point, 8 runs (spin-polarised): from 34 s (9 atoms, 3×3×3 k-mesh, light settings) to 1.9 min (18 atoms, 15 k-points, light settings) on 4 vCPUs (Intel Xeon), summing to 8.4 min.", "r²SCAN+rVV10 single point, 6 runs (spin-polarised): from 26 s (18 atoms, 16 k-points, light settings) to 94 s (18 atoms, 72 k-points) on 16 vCPUs, summing to 4.7 min.", "r²SCAN+rVV10 relaxation, 2 runs (9 atoms, spin-polarised): 34 s (36 k-points, 2 steps) and 77 s (3×3×3 k-mesh, 8 steps) on 16 vCPUs (AMD EPYC).", "r²SCAN+rVV10 single point with band energies, 2 runs (9 atoms, 144 k-points, spin-polarised): 65 s (bands at 50 k-points) and 69 s (bands at 89 k-points) on 16 vCPUs.", "r²SCAN+rVV10 single point with band energies (9 atoms, 3×3×3 k-mesh, bands at 14 k-points, spin-polarised): 1.9 min on 4 vCPUs (Intel Xeon).", "r²SCAN+rVV10+SOC single point with band energies (9 atoms, 3×3×3 k-mesh, bands at 14 k-points): 2.8 min on 16 vCPUs (AMD EPYC).", "Together these used 3.8 vCPU-hours."]}}